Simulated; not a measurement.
{"formula": "C12H17N3O2", "space_group": "P-1", "property": "orbital make-up of the electronic states", "method": {"name": "r²SCAN+rVV10, with Löwdin's projections of the states", "program": "our DFT code", "known_error": "In our tests on 61 crystals, our DFT code and VASP agreed within 0.05 eV on a centre and 1 point on a share nine times in ten, but another choice of orbitals often changes a share by 10 to 60% of itself, and typically moves a centre by 0.1 eV, or by 0.3 for an early metal's d and 0.7 for a metal's p."}, "notes": ["Our DFT code projects the states on free atoms' orbitals, made orthogonal by Löwdin's method, and our own script averages over energy, so counts and shares are approximate.", "A shell's centre is the mean energy of the middle 80% of its filled states, over all its element's atoms, and its marks are the means around their 10% and 90% points. Its count includes its share of the bonds, so a formally empty shell has one too.", "What a shell has below the lowest energy that is counted, as in the 2s bands of N, O and F, is left out, so its count can be short.", "Energies are from the valence-band top, and states are counted down to −12 eV. A shell may have gaps between its marks, so its centre is a mean and needn't be a level. Weight in a distant band can pull a mark far out, and the centre too.", "The shares of the highest filled and the lowest empty state are means over any states that are degenerate with them. Those within 0.3 eV can differ, since a flatter band nearby can outweigh that state.", "The rest of the states lies in shells that aren't named, such as most elements' outer s, or in no orbital, as between the atoms.", "The remaining notes are on the crystal's structure and ground state.", "In a crystal of molecules, the gap in r²SCAN+rVV10 was typically 35 to 45% narrower than by G₀W₀ in our tests."], "structure": {"cell": {"a": 7.968, "b": 9.766, "c": 9.917, "alpha": 115.08, "beta": 102.29, "gamma": 109.38}, "sites": [["C", "2i", 0.0848, 0.3952, 0.0775], ["C", "2i", 0.155, 0.214, 0.1787], ["C", "2i", 0.1742, 0.2846, 0.0839], ["C", "2i", 0.2321, 0.032, 0.2743], ["C", "2i", 0.209, 0.8272, 0.4708], ["C", "2i", 0.2083, 0.7422, 0.564], ["C", "2i", 0.2441, 0.1123, 0.1754], ["C", "2i", 0.2645, 0.6211, 0.5367], ["C", "2i", 0.2714, 0.5475, 0.6344], ["C", "2i", 0.3427, 0.4364, 0.6165], ["C", "2i", 0.3629, 0.3686, 0.7214], ["C", "2i", 0.3638, 0.1612, 0.0006], ["H", "2i", 0.0261, 0.3664, 0.9533], ["H", "2i", 0.03, 0.6199, 0.8782], ["H", "2i", 0.0708, 0.2349, 0.2505], ["H", "2i", 0.0593, 0.7898, 0.3973], ["H", "2i", 0.1022, 1.0127, 0.2996], ["H", "2i", 0.1986, 0.5299, 0.1534], ["H", "2i", 0.1621, 0.7836, 0.6633], ["H", "2i", 0.2316, 0.9093, 0.2115], ["H", "2i", 0.2216, 0.5882, 0.7313], ["H", "2i", 0.2836, 0.9673, 0.553], ["H", "2i", 0.295, 0.3469, 0.8922], ["H", "2i", 0.2809, 0.7928, 0.3891], ["H", "2i", 0.3131, 0.5797, 0.4389], ["H", "2i", 0.3598, 0.1151, 0.3919], ["H", "2i", 0.3959, 0.3958, 0.5224], ["H", "2i", 0.4802, 0.1921, 0.8461], ["H", "2i", 0.4671, 0.9383, 0.0871], ["O", "2i", 0.2838, 0.4059, 0.8272], ["O", "2i", 0.4488, 0.282, 0.7096], ["N", "2i", 0.2782, 0.2585, -0.005], ["N", "2i", 0.3466, 0.0845, 0.0862], ["N", "2i", 0.472, 0.1395, 0.9153]], "relaxed_in": "r²SCAN+rVV10", "starting_structure": "a measured one from the Crystallography Open Database"}, "values": {"filled_shells": {"C 2p": {"electrons_per_atom": 2.7, "centre_eV": -4.91, "lower_mark_eV": -8.6, "upper_mark_eV": -1.5}, "H 1s": {"electrons_per_atom": 0.6, "centre_eV": -5.49, "lower_mark_eV": -9.6, "upper_mark_eV": -3.1}, "O 2p": {"electrons_per_atom": 4.7, "centre_eV": -3.78, "lower_mark_eV": -8.2, "upper_mark_eV": -1.0}, "N 2p": {"electrons_per_atom": 3.9, "centre_eV": -4.31, "lower_mark_eV": -9.7, "upper_mark_eV": -0.4}}, "shares_within_0.3_eV_of_the_valence_band_top_percent": {"C 2p": 49, "N 2p": 45, "O 2p": 3, "H 1s": 2, "the rest": 1}, "shares_within_0.3_eV_of_the_conduction_band_bottom_percent": {"C 2p": 78, "O 2p": 14, "H 1s": 3, "N 2p": 1, "the rest": 3}, "shares_of_the_highest_filled_state_percent": {"N 2p": 69, "C 2p": 29, "H 1s": 1, "the rest": 1}, "shares_of_the_lowest_empty_state_percent": {"C 2p": 77, "O 2p": 13, "H 1s": 4, "N 2p": 2, "the rest": 3}}, "ground_state": {"method": "r²SCAN+rVV10", "program": "our DFT code", "energy_above_hull_meV_per_atom": 141, "magnetic_order": "none"}, "notes_on_the_results": {"notes": ["The remaining notes are on the crystal's structure and ground state.", "Its volume ends 8% smaller than in the measured structure from which it began. The calculation leaves out thermal and zero-point expansion."]}, "run_times": {"this_property": ["Our DFT code, r²SCAN+rVV10 single point with density of states (68 atoms, 36 k-points, 392-point k-mesh for the density of states): 3.7 min on 16 vCPUs (Intel Xeon)."]}}